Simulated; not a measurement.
{"formula": "Mg5Rh2AgBi2", "space_group": "P4/mbm", "property": "relaxed structure and formation energy", "method": {"name": "r²SCAN", "program": "our DFT code", "known_error": "On compounds other than oxides and halides in our tests, it missed measured formation enthalpies by 0.06 eV per atom and volumes by 1.6% on average. Its competing phases and elements may have used any of our builds. Put on one zero, their energies agreed within 0.13 meV per atom in nine of ten, but about one magnetic run in fifty ended in another state."}, "notes": ["A learned potential took the relaxation's first steps, and DFT finished it. No distortion of lower symmetry was looked for, except any that an order of spins or orbitals brings, so the crystal may be unstable against one.", "The values with spin–orbit coupling rest on a further run, with no atom moved. All the others leave it out. In our tests on six compounds, our DFT code and VASP differed by 0.01 eV per atom on average in the coupling's effect on the formation energy.", "The hull is built from a list of measured and predicted phases of these elements, in the same method. Most of those were relaxed by a learned potential and then loosely by DFT, which in a few left the potential's cell as it was.", "In our tests the cohesive energies of 22 transition metals missed by 0.4 eV per atom on average, and a compound carries its elements' errors in proportion.", "Without spin–orbit coupling, which lowers free atoms of Tl, Pb, Bi and Po, the cohesive energy is too high.", "The states at the Fermi level are averaged over about 0.1 eV.", "A label such as Mg1 counts that element's sites, in the structure's order.", "Our list of phases has no other structure of this formula, so none was compared."], "values": {"formation_energy_eV_per_atom": -0.204, "energy_above_hull_meV_per_atom": 173, "cohesive_energy_eV_per_atom": 2.89, "band_gap_eV": 0.0, "states_at_fermi_level_per_eV_per_atom": 0.36, "unenhanced_sommerfeld_coefficient_mJ_per_K2_per_mol_of_atoms": 0.84, "density_g_per_cm3": 6.94, "volume_Å3_per_atom": 20.4, "magnetic_order": "none", "formation_energy_with_spin_orbit_eV_per_atom": -0.19, "band_gap_with_spin_orbit_eV": 0.0, "states_at_fermi_level_with_spin_orbit_per_eV_per_atom": 0.37, "dimensions_of_bonding": 3, "is_polar": false, "nearest_neighbours_Å": {"Mg–Rh": 2.6, "Rh–Bi": 2.84, "Mg–Ag": 2.89}, "neighbours": {"Mg1": "4 Rh at 2.64 Å, 6 Mg (2 at 3.27 and 4 at 3.30 Å) and 4 Bi at 3.40 Å", "Mg2": "2 Rh at 2.60 Å (78° apart), 2 Ag at 2.89 Å, 5 Mg (2 at 3.27, 1 at 3.30 and 2 at 3.37 Å) and 4 Bi (2 at 3.30 and 2 at 3.38 Å)", "Rh": "6 Mg (4 at 2.60 and 2 at 2.64 Å) and 1 Bi at 2.84 Å", "Ag": "8 Mg at 2.89 Å and 2 Ag at 3.27 Å", "Bi": "1 Rh at 2.84 Å, 2 Bi at 3.27 Å and 10 Mg (4 at 3.30, 4 at 3.38 and 2 at 3.40 Å)"}, "shortest_distances_of_other_pairs_Å": {"Rh–Rh": 3.27}, "lowest_mixture_of_other_formulas": [{"formula": "Mg3Bi2", "space_group": "Ia-3", "share_of_atoms": 0.438, "formation_energy_eV_per_atom": -0.324, "structure_is_from": "the Materials Project"}, {"formula": "Mg3Rh2Ag", "space_group": "Cmmm", "share_of_atoms": 0.303, "formation_energy_eV_per_atom": -0.437, "structure_is_from": "Alexandria"}, {"formula": "Mg3Rh4Bi", "space_group": "Im-3m", "share_of_atoms": 0.198, "formation_energy_eV_per_atom": -0.487, "structure_is_from": "our own calculations"}, {"formula": "Mg3Ag13", "space_group": "P4mm", "share_of_atoms": 0.061, "formation_energy_eV_per_atom": -0.098, "structure_is_by_analogy": true}], "energy_above_that_mixture_meV_per_atom": 173}, "structure": {"cell": {"a": 11.165, "c": 3.274}, "sites": [["Mg", "2c", 0, 0.5, 0.5], ["Mg", "8j", 0.0465, 0.2085, 0.5], ["Rh", "4g", 0.369, 0.869, 0], ["Ag", "2a", 0, 0, 0], ["Bi", "4g", 0.1888, 0.6888, 0]], "relaxed_in": "r²SCAN", "before_relaxation": {"source": "a calculated one from the Alexandria database", "space_group": "P4/mbm", "cell": {"a": 11.063, "c": 3.392}, "sites": [["Mg", "2c", 0, 0.5, 0.5], ["Mg", "8j", 0.055, 0.2059, 0.5], ["Rh", "4g", 0.3695, 0.8695, 0], ["Ag", "2a", 0, 0, 0], ["Bi", "4g", 0.1793, 0.6793, 0]]}}, "notes_on_the_results": {"notes": ["The formation energy is relative to hcp Mg, fcc Rh, fcc Ag and rhombohedral Bi.", "No lower state came from starting with parallel or opposed spins."]}, "run_times": {"relaxation_and_ground_state": ["The learned potential PET-MAD, first guess at the structure, which DFT may not use (20 atoms): 11 s on 4 vCPUs (AMD EPYC).", "Our DFT code, r²SCAN single point, 2 runs (20 atoms): 25 s (108 k-points, light settings) and 50 s (20 k-points, spin-polarised) on 4 vCPUs.", "Our DFT code, r²SCAN single point, 9 runs: from 8 s to 49 s (both of those: 20 atoms, 108 k-points, spin-polarised, light settings) on 16 vCPUs, summing to 4.4 min.", "Our DFT code, r²SCAN relaxation, 2 runs (20 atoms): 9 s (108 k-points, 6 steps) and 36 s (256 k-points, 5 steps) on 16 vCPUs.", "Our DFT code, r²SCAN single point with band energies (20 atoms, 108 k-points, bands at 84 k-points): 24 s on 16 vCPUs (Intel Xeon).", "Our DFT code, r²SCAN single point with density of states (20 atoms, 81 k-points, 648-point k-mesh for the density of states): 21 s on 16 vCPUs (Intel Xeon).", "Our DFT code, r²SCAN+SOC single point with density of states (20 atoms, 81 k-points, 648-point k-mesh for the density of states): 93 s on 16 vCPUs (Intel Xeon).", "Together these used 2.1 vCPU-hours."]}}